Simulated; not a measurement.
{"formula": "LaPt2Ga2", "space_group": "I4/mmm", "property": "plasma frequency and Fermi velocity", "method": {"name": "r²SCAN", "program": "The DFT code and BoltzTraP2 26.3.1", "known_error": "In our tests on 28 metals, its plasma frequencies missed the measured ones by 13% in the median and were mostly too high, most of all in the magnets Fe and FeSn, at 1.7 and 2.6 times the measured."}, "notes": ["BoltzTraP2 interpolated the bands from 525 irreducible k-points. The sums over the Fermi surface are at 300 K, without spin–orbit coupling. The plasma frequency is Drude's, unscreened. All electrons are taken to have one mean free path λ, which isn't calculated. Correlations that make electrons heavier are left out."], "caution": "The crystal's structure or ground state is in some doubt; see the notes after the results.", "structure": {"cell": {"a": 4.356, "c": 10.307}, "sites": [["La", "2a", 0, 0, 0], ["Pt", "4d", 0, 0.5, 0.25], ["Ga", "4e", 0, 0, 0.3738]], "relaxed_in": "r²SCAN", "starting_structure": "a calculated one from the Alexandria database"}, "values": {"plasma_frequency_eV": 5.71, "rms_fermi_velocity_1e5_m_per_s": 6.29, "resistivity_times_mean_free_path_1e-16_ohm_m2": 9.83, "lowest_plasma_frequency_eV": 5.68, "highest_plasma_frequency_eV": 5.77, "resistivity_times_mean_free_path_along_best_axis_1e-16_ohm_m2": 9.46, "resistivity_times_mean_free_path_along_worst_axis_1e-16_ohm_m2": 10.7}, "ground_state": {"method": "r²SCAN", "program": "dft", "energy_above_hull_meV_per_atom": 87, "magnetic_order": "none"}, "notes_on_the_results": {"notes": ["The plasma frequency is 5.68 eV in the ab plane and 5.77 along c, with a root mean square of 5.71. On their own k-mesh, these sums have 0.62 states per eV and atom at the Fermi level.", "The resistivity times λ is 9.46 × 10⁻¹⁶ Ω m² in the ab plane and 10.7 along c, with a harmonic mean of 9.83.", "The remaining notes are on the crystal's structure and ground state.", "The crystal lies 87 meV per atom above another structure of this formula, one built by analogy with a form of LaPd₂Ga₂, in space group P4/nmm."]}, "run_times": {"this_property": ["r²SCAN single point with band energies, 4 runs (5 atoms, 512 k-points): from 12 s (bands at 89 k-points) to 25 s (bands at 320 k-points) on 4 vCPUs (Intel Xeon), summing to 78 s.", "r²SCAN single point with band energies (5 atoms, 512 k-points, bands at 525 k-points): 13 s on 16 vCPUs (Intel Xeon).", "BoltzTraP2, band interpolation and Boltzmann transport, 3 runs (5 atoms, 5 bands): from 6 s (89 irreducible k-points) to 11 s (525 irreducible k-points) on 4 vCPUs (AMD EPYC), summing to 24 s.", "Together these used 10 vCPU-minutes."]}}